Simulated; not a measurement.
{"formula": "BaZn2(BO3)2", "space_group": "P2_12_12_1", "property": "large polarons", "method": {"name": "r²SCAN, by Fröhlich's model and Feynman's solution of it, from the band masses, the Born charges and the vibrations at Γ", "program": "dft", "known_error": "In our tests on six simple semiconductors and halides, the electrons' coupling lay within 20% of the value that follows from measurements in five (listed by Devreese, arXiv:cond-mat/0004497) and was half of it in CuCl (whose measured phonon we took from memory), and holes, edges of d or f bands and compounds of Pb, Bi or Po weren't tested."}, "notes": ["Masses are in electron masses, at the polar phonons' energy from each band edge, and α is the Fröhlich coupling. The model leaves out short-range forces, which can trap a carrier whatever its α.", "Here k is in the reciprocal vectors of the cell that is given.", "The remaining notes are on the crystal's structure and ground state.", "The gap in r²SCAN is typically 20 to 30% too narrow, by our tests."], "values": {"electron_frohlich_coupling": 3.25, "electron_polaron_binding_meV": 139, "electron_polaron_mass_m_e": 0.97, "hole_frohlich_coupling": 21.3, "hole_polaron_binding_meV": null, "hole_polaron_mass_m_e": null, "mean_longitudinal_polar_phonon_meV": 41}, "structure": {"cell": {"a": 4.922, "b": 9.307, "c": 12.131}, "sites": [["Ba", "4a", 0.0306, 0.1047, 0.271], ["Zn", "4a", 0.0473, 0.1302, 0.6052], ["Zn", "4a", 0.0497, 0.3417, 0.0314], ["B", "4a", 0.0303, 0.166, 0.8337], ["B", "4a", 0.0598, 0.4105, 0.5067], ["O", "4a", 0.0372, 0.8342, 0.9054], ["O", "4a", 0.0867, 0.9386, 0.0861], ["O", "4a", 0.0997, 0.5932, 0.748], ["O", "4a", 0.1219, 0.7495, 0.5926], ["O", "4a", 0.1692, 0.5394, 0.0128], ["O", "4a", 0.1922, 0.8335, 0.3425]], "relaxed_in": "r²SCAN", "starting_structure": "a measured one from the Crystallography Open Database"}, "ground_state": {"method": "r²SCAN", "program": "dft", "energy_above_hull_meV_per_atom": 5, "magnetic_order": "none"}, "notes_on_the_results": {"notes": ["ε∞ is 3.06 and ε₀ is 11.2, and 1/ε∞ − 1/ε₀, as a mean over directions, is 0.236. The longitudinal polar modes that screen most lie between 12 and 165 meV. One mean stands for them only roughly.", "Electrons, at Γ: the conductivity mass is 0.48, and α uses ⟨√m⟩² = 0.47. Summed over the polar modes, α is 3.25, and with a mean phonon of 41 meV the length √(ħ/2mω) is 14.0 Å. The polaron is bound by 139 meV, and its mass is 0.97.", "Holes, at a point near k = (0.42, 0.06, 0.17): the conductivity mass is 17, and α uses ⟨√m⟩² = 21, over 2 bands. Summed over the polar modes, α is 21.27, and with a mean phonon of 41 meV the length √(ħ/2mω) is 2.1 Å. The polaron is bound by 2090 meV, and its mass is 69000. With the band's anisotropy, the coupling adds to the polaron's mass, to first order, as α = 23.51 would in a round band. The bands' mixing, which is left out, would make the polaron heavier. By direction and band, the masses run from about 8.1 to 49 or more, so one mass stands for them only roughly. The polaron's binding and mass count as no value, since so strongly coupled a carrier may well trap itself and hop, which a large polaron's model doesn't describe.", "Each band within 0.12 eV of an edge is calculated out to 0.4 Å⁻¹ from it, and interpolated smoothly between the calculated directions. The conductivity mass is from the carriers' mean squared speed in those bands, by Boltzmann's weights. Their kT is set to two fifths of the phonons' energy, so that a parabolic band's current would be carried at that energy.", "For the coupling and the range of masses, a band is taken as a parabola in each direction, which understates α and the polaron's mass where it flattens further out. Where it doesn't reach the phonons' energy, the parabola is fitted where it comes nearest to that, and is rough. In the coupling, a split-off band counts by its Boltzmann factor at 300 K, or is left out if it's over 0.04 eV away and flat in some direction. A polaron's mass is the conductivity mass times the factor that Feynman's whole solution gives for the ellipsoid that best fits its band."]}, "run_times": {"this_property": ["r²SCAN DFPT Γ-point phonons, permittivity and Born charges with their ground state (44 atoms, 16 k-points, further k-points of its own for the field's response): 2.5 min on 16 vCPUs (AMD EPYC).", "r²SCAN single point with band energies, 3 runs (44 atoms, 16 k-points): from 37 s (bands at 56 k-points) to 2.3 min (bands at 196 k-points) on 16 vCPUs (AMD EPYC), summing to 5.0 min.", "r²SCAN single point with band energies (44 atoms, 16 k-points, bands at 1 k-point): 32 s on 4 vCPUs (AMD EPYC).", "Together these used 2.0 vCPU-hours."]}}